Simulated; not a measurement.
{"formula": "ScCu4Zn2", "space_group": "I4/mmm", "property": "optical response and colour of a metal", "method": {"name": "r²SCAN", "program": "dft", "known_error": "In our tests on 21 metals, its reflectance near 633 nm missed the measured one by 4 percentage points in the median, but by 19 to 28 in copper, TiN and AuAl₂, and in an earlier test by 38 in VN."}, "notes": ["The spectrum is that of independent particles, without local fields or spin–orbit coupling. The free electrons' damping isn't calculated, but taken as 0.1 eV. The transitions between bands are smeared by 0.1 eV, and their lifetimes, which would smooth peaks and dips, are left out.", "A reflectance is a flat surface's at normal incidence, and the colour is that of its mirror reflection in daylight. They and ε are means over polarisations. The film is free-standing and has that mean ε, and the sunlight is AM1.5G. The sphere is far smaller than the wavelength, and a value for a range is a mean over photon energy. The dip is the lowest clear local minimum from 390 to 750 nm, and its place is only rough.", "r²SCAN puts the filled d bands of Cu too high, so any transitions from them begin too low, in a true metal by some tenths of an eV.", "The lowest plasmon is taken as the first energy at which ε₁ rises through zero with an ε₂ under 2, or under 5 if that zero is sharp. The strongest peak of energy loss can lie far higher. Over 8 eV ε₁ often grazes zero, so the plasmon can be many eV wide, and another zero could have counted. Its energy hasn't been tested against measurement."], "structure": {"cell": {"a": 6.272, "c": 4.841}, "sites": [["Sc", "2a", 0, 0, 0], ["Cu", "8h", 0.3075, 0.3075, 0], ["Zn", "4d", 0, 0.5, 0.25]], "relaxed_in": "r²SCAN", "starting_structure": "a calculated one from the Alexandria database"}, "values": {"unscreened_plasma_energy_of_free_electrons_eV": 5.64, "least_unscreened_plasma_energy_over_polarisations_eV": 5.39, "polarisation_of_plasmon_and_onset": "none, as they are those of the mean ε", "lowest_plasmon_eV": 12.66, "interband_onset_eV": null, "reflectance_percent": {"450 nm": 46, "550 nm": 60, "633 nm": 69, "650 nm": 70}, "permittivity_at_633_nm": {"ε1": -12, "ε2": 14}, "dip_in_reflectance": {"wavelength_nm": 440, "reflectance_percent": 45}, "interband_ε2": {"0.5 eV": 97, "0.75 eV": 44, "1 eV": 37, "1.25 eV": 28, "1.5 eV": 19, "2 eV": 13, "3 eV": 13, "5 eV": 5.5}, "plasmonic_quality_−ε1/ε2_at_633_nm": 0.86, "colour_CIELAB": {"L*": 82, "a*": 4, "b*": 13, "C*": 13}, "sunlight_absorbed_by_an_opaque_piece_percent": 31, "daylight_through_a_10_nm_film_percent": 35, "width_of_hyperbolic_range_eV": 0.0, "absorption_of_a_small_sphere_in_water_um2_per_um3": {"400 to 700 nm": 21, "700 to 1350 nm": 4.0}, "mean_interband_ε2_from_800_to_2500_nm": 39}, "ground_state": {"method": "r²SCAN", "program": "dft", "energy_above_hull_meV_per_atom": 31, "magnetic_order": "none"}, "notes_on_the_results": {"notes": ["The free electrons' plasma energy is 5.64 eV (5.8 across c and 5.4 along c). The mean ε₁ first rises through zero at 2.88 eV, but with an ε₂ of 12 that is too damped to count as a plasmon. The lowest zero that is sharp, or has little loss, is the plasmon at 12.66 eV.", "Up to 8 eV, the mean ε₂ of the transitions between bands has a local peak of 13 at 3.0 eV. It is already over 1 at 0.3 eV, the lowest energy that is looked at, so no onset is given. A clear window, in which it stays under 1 just above the plasmon, is looked for only where the plasmon lies under 5 eV.", "The absorption of a small sphere of it in water has no strong, clear peak between 0.5 and 5 eV, but rises to 94 μm² per μm³ by 5 eV. The sphere's plasmon needs ε₁ near −3.5 and a small ε₂.", "From 3.36 eV to 4.08 eV, ε₁ is negative for one polarisation and positive for another, and that is the widest of several such stretches. But to count as hyperbolic it has to be larger in size than ε₂ in both, and no such range is 0.05 eV wide. Within that stretch it comes nearest at 3.80 eV, where ε is −5.1 + 11i across c and 2.6 + 10i along c.", "The remaining notes are on the crystal's structure and ground state.", "The crystal's relaxation began in space group C2/m with 7 atoms in the primitive cell, and ended within 0.03 Å of the higher symmetry of space group I4/mmm."]}, "run_times": {"this_property": ["r²SCAN single point with independent-particle optics (7 atoms, 9×9×9 k-mesh, 94 bands, k·p interpolation between the k-points): 69 s on 4 vCPUs (AMD EPYC)."]}}